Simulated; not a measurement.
{"formula": "Cu2MgO4", "space_group": "Imma", "property": "plasma frequency and Fermi velocity", "method": {"name": "r²SCAN", "program": "The DFT code and BoltzTraP2 26.3.1", "known_error": "In our tests on 28 metals, its plasma frequencies missed the measured ones by 13% in the median and were mostly too high, most of all in the magnets Fe and FeSn, at 1.7 and 2.6 times the measured."}, "notes": ["BoltzTraP2 interpolated the bands from 330 irreducible k-points. The sums over the Fermi surface are at 300 K, without spin–orbit coupling. The plasma frequency is Drude's, unscreened. All electrons are taken to have one mean free path λ, which isn't calculated. Correlations that make electrons heavier are left out.", "These are the figures of the magnetic order that is given, and can change much with that order.", "The remaining notes are on the crystal's structure and ground state.", "Without a U, r²SCAN can turn an insulating oxide or halide with moments into a metal.", "r²SCAN can give a metal moments that are too large, or that the real one lacks, and can choose the wrong order."], "caution": "The crystal's structure or ground state is in some doubt; see the notes after the results.", "structure": {"cell": {"a": 6.192, "b": 5.976, "c": 7.46}, "sites": [["Cu", "4c", 0.25, 0.25, 0.25], ["Cu", "4e", 0, 0.25, 0.5931], ["Mg", "4a", 0, 0, 0], ["O", "8h", 0, 0.0319, 0.2742], ["O", "8i", 0.2178, 0.25, 0.0006]], "relaxed_in": "r²SCAN", "starting_structure": "a calculated one from the Materials Project"}, "values": {"plasma_frequency_eV": 1.89, "rms_fermi_velocity_1e5_m_per_s": 2.03, "resistivity_times_mean_free_path_1e-16_ohm_m2": 29.9, "lowest_plasma_frequency_eV": 0.81, "highest_plasma_frequency_eV": 2.28, "resistivity_times_mean_free_path_along_best_axis_1e-16_ohm_m2": 20.5, "resistivity_times_mean_free_path_along_worst_axis_1e-16_ohm_m2": 133}, "ground_state": {"method": "r²SCAN", "program": "dft", "energy_above_hull_meV_per_atom": 129, "magnetic_order": "antiferromagnetic"}, "notes_on_the_results": {"notes": ["The plasma frequency is 2.28 eV along a, 2.20 along b and 0.81 along c, with a root mean square of 1.89. On their own k-mesh, these sums have 0.33 states per eV and atom at the Fermi level.", "The resistivity times λ is 20.5 × 10⁻¹⁶ Ω m² along a, 22.8 along b and 133 along c, with a harmonic mean of 29.9.", "The remaining notes are on the crystal's structure and ground state.", "Another structure of this formula, one from the Materials Project in space group I4_1/a, lies 117 meV per atom below the crystal."]}, "run_times": {"this_property": ["r²SCAN single point with band energies, 6 runs (28 atoms, 360 k-points, spin-polarised): from 61 s to 2.1 min (both of those: bands at 320 k-points) on 16 vCPUs, summing to 8.9 min.", "BoltzTraP2, band interpolation and Boltzmann transport, 3 runs (28 atoms, 20 bands): from 3 s (63 irreducible k-points) to 6 s (330 irreducible k-points) on 4 vCPUs (AMD EPYC), summing to 12 s.", "Together these used 2.4 vCPU-hours."]}}